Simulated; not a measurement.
{"formula": "CoTiO3", "space_group": "R-3", "property": "the optical frequencies, with the atoms that move in each", "method": {"name": "lattice dynamics at Γ, starting from the crystal as relaxed in HSE06", "program": "our DFT code", "run_in": "HSE06", "as_run": ["Our DFT code calculated the vibrations at Γ by perturbation theory in HSE06, for the relaxed crystal, in its magnetic order. The force constants come from a coarser k-mesh than usual, on which soft polar vibrations come out too soft."], "in_general": "The harmonic frequencies at the zone centre of the primitive cell are calculated in the ground state's own method and magnetic order, for a metal or an insulator. They leave out the longitudinal shift, anharmonicity and the rest of the zone, so they can't show that a crystal is stable. Against 15 or more crystals' measurements, r²SCAN's and HSE06's highest frequency was typically 2 or 3% off, more if soft. Our DFT code gives the force constants, or VASP the forces on displaced atoms, from which our own scripts take them. The scripts impose the crystal's symmetry and the acoustic sum rule, and find the modes."}, "notes": ["Our DFT code calculated the vibrations at Γ by perturbation theory in HSE06, for the relaxed crystal, in its magnetic order. The force constants come from a coarser k-mesh than usual, on which soft polar vibrations come out too soft."], "structure": {"cell": {"a": 5.057, "c": 13.898}, "sites": [["Co", "6c", 0, 0, 0.1436], ["Ti", "6c", 0, 0, 0.3547], ["O", "18f", 0.0172, 0.3722, 0.9212]], "relaxed_in": "HSE06", "starting_structure": "a measured one from the Crystallography Open Database"}, "values": {"lowest_optical_vibration_at_Γ_in_cm⁻¹": 163, "highest_vibration_at_Γ_without_the_longitudinal_shift_in_cm⁻¹": 713}, "notes_on_the_results": {"notes": ["Optical vibrations at Γ in cm⁻¹, each with the element that has the largest share of its kinetic energy: 163 (88% Co), 210 (×2, 89% Co), 229 (×2, 49% Co), 229 (53% Co), 245 (87% Ti), 274 (×2, 94% O), 297 (×2, 75% O), 336 (×2, 51% Ti), 388 (100% O), 390 (62% O), 422 (×2, 92% O), 472 (×2, 66% O), 479 (100% O), 500 (68% O), 513 (×2, 88% O), 607 (×2, 88% O), 700 (95% O), 713 (99% O). In a polar crystal these are the transverse frequencies.", "Each element's frequency in cm⁻¹, if one of its atoms moved in every primitive cell, all in step, with the other atoms held, as a root mean square over sites and directions: Co 208, Ti 343 and O 457. The root mean square of all the frequencies at Γ, with the three acoustic ones as zero, is 397 cm⁻¹."]}, "run_times": {"this_calculation": ["Our DFT code, HSE06 DFPT Γ-point phonons with their ground state (20 atoms, 25 k-points, spin-polarised): 39 min on 32 vCPUs (AMD EPYC)."]}}